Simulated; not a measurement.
{"formula": "BaNb2O3(PO4)2", "space_group": "R-3m", "property": "Seebeck coefficient against doping and temperature", "of": {"carriers": "holes"}, "method": {"name": "Boltzmann equation at a constant relaxation time, on HSE06's bands with spin–orbit coupling, as our own script fitted them to its levels and r²SCAN's", "program": "The DFT code and BoltzTraP2 26.3.1", "known_error": "In our only tests with gaps over 1 eV in r²SCAN, on three oxides and TiCoSb, whose gaps reach 2.2 eV, it fell short of all 14 measured coefficients, typically by a third. Our checks add no k-points between the lines that a note describes, so a value can occasionally be off by several times what they show, above all where many bands cross near an edge, as in a supercell."}, "notes": ["Each mass is that of one parabolic band with as many holes and the same conductivity or Seebeck coefficient.", "The values without an axis are for grains of all orientations side by side.", "While one sign of carrier conducts, the coefficient depends on how the relaxation time changes with energy, and not on its length. The second set of values has scattering in proportion to the density of states, which in doped crystals missed measurements by more, nearly always falling short, and sometimes had the wrong sign.", "Doping only moves the Fermi level in the static crystal's bands, which is crude at 10²¹ per cm³. Phonon drag and polarons are left out, and whether the crystal can be so doped or so heated isn't calculated.", "The remaining notes are on the crystal's structure and ground state.", "The gap in r²SCAN is typically 20 to 30% too narrow, by our tests."], "caution": "Some of these results are doubtful; see the notes after them.", "values": {"net_doping_per_cm3": [1e+18, 1e+19, 1e+20, 1e+21], "seebeck_coefficient_microvolt_per_K": {"300 K": [745, 546, 349, 152], "600 K": [796, 597, 399, 199], "900 K": [826, 627, 429, 230]}, "seebeck_coefficient_with_scattering_by_density_of_states_microvolt_per_K": {"300 K": [677, 479, 290, 130], "600 K": [771, 572, 375, 182], "900 K": [810, 612, 414, 217]}, "seebeck_coefficient_by_axis_microvolt_per_K": {"a": {"300 K": [747, 548, 350, 153], "600 K": [796, 598, 399, 200], "900 K": [826, 628, 429, 230]}, "c": {"300 K": [741, 542, 345, 151], "600 K": [794, 596, 397, 198], "900 K": [825, 626, 428, 229]}}, "conductivity_over_relaxation_time_1e18_per_ohm_m_s": {"300 K": [0.014, 0.14, 1.4, 13], "600 K": [0.011, 0.11, 1.1, 10], "900 K": [0.009, 0.09, 0.9, 8.5]}, "conductivity_over_relaxation_time_by_axis_1e18_per_ohm_m_s": {"a": {"300 K": [0.014, 0.14, 1.4, 13], "600 K": [0.011, 0.11, 1.1, 10], "900 K": [0.0091, 0.091, 0.91, 8.6]}, "c": {"300 K": [0.014, 0.14, 1.4, 13], "600 K": [0.011, 0.11, 1.1, 10], "900 K": [0.0089, 0.089, 0.88, 8.4]}}, "fermi_level_below_the_valence_band_top_eV": {"300 K": [-0.15, -0.09, -0.03, 0.05], "600 K": [-0.36, -0.24, -0.12, 0.01], "900 K": [-0.59, -0.41, -0.23, -0.05]}, "conductivity_mass_in_electron_masses": {"300 K": [2.1, 2.1, 2.1, 2.2], "600 K": [2.6, 2.6, 2.6, 2.7], "900 K": [3.1, 3.1, 3.1, 3.3]}, "seebeck_mass_in_electron_masses": {"300 K": [7.0, 7.0, 7.0, 6.2], "600 K": [5.2, 5.2, 5.2, 4.8], "900 K": [4.4, 4.4, 4.3, 4.1]}, "highest_power_factor_over_relaxation_time_1e10_W_per_m_K2_s": {"300 K": 31, "600 K": 41, "900 K": 45}, "doping_at_that_power_factor_per_cm3": {"300 K": 8e+20, "600 K": 1e+21, "900 K": 1e+21}, "seebeck_coefficient_at_that_power_factor_microvolt_per_K": {"300 K": 175, "600 K": 199, "900 K": 230}, "gap_of_these_bands_eV": 3.49}, "structure": {"cell": {"a": 5.296, "c": 29.096}, "sites": [["Ba", "3a", 0, 0, 0], ["Nb", "6c", 0, 0, 0.129], ["P", "6c", 0, 0, 0.3994], ["O", "6c", 0, 0, 0.3477], ["O", "9d", 0.5, 0, 0.5], ["O", "18h", 0.1585, 0.8415, 0.582]], "relaxed_in": "r²SCAN", "starting_structure": "a calculated one, made by putting other elements into a structure from the Materials Project or the Crystallography Open Database and relaxing it with the learned potential PET-OMat"}, "ground_state": {"method": "r²SCAN", "program": "dft", "energy_above_hull_meV_per_atom": 4, "magnetic_order": "none"}, "notes_on_the_results": {"notes": ["The bands are r²SCAN's, corrected by a fit to HSE06's own levels at 35 k-points. Near the edges the fit misses a point that is left out of it by about 4 meV, on average.", "The bands have a gap of 3.49 eV, against a gap of 2.49 eV in r²SCAN with spin–orbit coupling.", "Within 0.3 eV of their top, the valence bands have maxima at Γ (one valley), at Γ (one valley, 0.02 eV lower), at Γ (one valley, 0.13 eV lower) and at the zone-boundary point k = (0, 0, 1.5) (one valley, 0.28 eV lower). Here k is in the reciprocal axes of the conventional cell. Valleys with a barrier of under 15 meV between them count as one. Where two bands cross, the interpolation can make the crossing look like a valley.", "The sums count the calculated bands' states within 1.2 eV of the band edges, with BoltzTraP2's limit on the Fermi function's argument (fd._FD_XMAX) set to 60. For the second set, our script finds the mean squared velocity at each energy in bins of 0.005 meV, on up to eight randomly shifted k-meshes.", "BoltzTraP2 interpolated the bands from 262 k-points that symmetry leaves distinct, and misses further points near the edges by about 1 meV. The crystal's lattice planes lie up to 9.7 Å apart, so each k-point near a band edge was put on a line of 16 across the zone, at right angles to those planes. As a check, the sums were repeated with lines of half as many, and with a Fourier series that is smoother from one line to the next, each time with other random shifts. That changes the given tables of Seebeck coefficients and conductivities by 3% or less, with a coefficient's size taken as at least 86 μV/K and at most 500.", "The highest power factor is sought among the dopings of 10¹⁷ to 10²¹ per cm³ that give the coefficient the carriers' own sign, and leave the Fermi level within 0.5 eV of the gap. At 600 and 900 K it is still rising at one of those limits."]}, "run_times": {"this_property": ["r²SCAN+SOC single point with band energies, 3 runs (16 atoms, 49 k-points): from 12 s (bands at 5 k-points) to 81 s (bands at 125 k-points) on 16 vCPUs (Intel Xeon), summing to 1.8 min.", "Gaussian-process model of a hybrid's correction to the bands, 3 runs: 1 to 2 s each on 4 vCPUs (AMD EPYC), summing to 5 s.", "HSE06+SOC single point with band energies, 2 runs (16 atoms, 25 k-points, light settings): 3.9 min (bands at 12 k-points) and 4.3 min (bands at 18 k-points) on 16 vCPUs (Intel Xeon).", "r²SCAN+SOC single point with band energies, 2 runs (16 atoms, 49 k-points): 20 s (bands at 72 k-points) and 20 s (bands at 71 k-points) on 16 vCPUs (Intel Xeon).", "BoltzTraP2, band interpolation and Boltzmann transport, 3 runs (16 atoms, 12 bands): from 26 s to 29 s (both of those: 262 irreducible k-points) on 4 vCPUs (AMD EPYC), summing to 81 s.", "BoltzTraP2, band interpolation and search for valleys (16 atoms, 12 bands, 125 irreducible k-points): 4 s on 4 vCPUs (AMD EPYC).", "Together these used 3.0 vCPU-hours."]}}